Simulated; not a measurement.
{"formula": "ScNbO4", "space_group": "C2/m", "property": "Seebeck coefficient against doping and temperature", "of": {"carriers": "electrons"}, "method": {"name": "Boltzmann equation at a constant relaxation time, on r²SCAN's bands with spin–orbit coupling", "program": "The DFT code and BoltzTraP2 26.3.1", "known_error": "In our only tests with gaps over 1 eV in r²SCAN, on three oxides and TiCoSb, whose gaps reach 2.2 eV, it fell short of all 14 measured coefficients, typically by a third."}, "notes": ["BoltzTraP2 interpolated the bands from 202 k-points that symmetry leaves distinct, and misses further points near the edges by about 1 meV.", "Each mass is that of one parabolic band with as many electrons and the same conductivity or Seebeck coefficient.", "The values without an axis are for grains of all orientations side by side. In so low a symmetry the axes are the conductivity's principal ones, which are found anew at each doping and temperature.", "While one sign of carrier conducts, the coefficient depends on how the relaxation time changes with energy, and not on its length. The second set of values has scattering in proportion to the density of states, which in doped crystals missed measurements by more, nearly always falling short, and sometimes had the wrong sign.", "The highest power factor is sought among the dopings of 10¹⁷ to 10²¹ per cm³ that give the coefficient the carriers' own sign, and leave the Fermi level within 0.5 eV of the gap.", "Doping only moves the Fermi level in the static crystal's bands, which is crude at 10²¹ per cm³. Phonon drag and polarons are left out, and whether the crystal can be so doped or so heated isn't calculated.", "The remaining notes are on the crystal's structure and ground state.", "In a wide-gap oxide of Ti, V, Nb, Ta, Mo or W, the gap in r²SCAN is typically 0 to 15% below the measured edge of absorption, by our tests."], "values": {"net_doping_per_cm3": [1e+18, 1e+19, 1e+20, 1e+21], "seebeck_coefficient_microvolt_per_K": {"300 K": [-515, -319, -140, -42], "600 K": [-609, -411, -221, -73], "900 K": [-662, -464, -270, -98]}, "seebeck_coefficient_with_scattering_by_density_of_states_microvolt_per_K": {"300 K": [-463, -269, -99, -14], "600 K": [-552, -355, -167, -32], "900 K": [-603, -405, -212, -50]}, "seebeck_coefficient_by_axis_microvolt_per_K": {"best conducting": {"300 K": [-516, -320, -142, -47], "600 K": [-613, -416, -226, -83], "900 K": [-671, -473, -279, -111]}, "second": {"300 K": [-515, -318, -140, -41], "600 K": [-607, -410, -219, -65], "900 K": [-657, -459, -264, -85]}, "third": {"300 K": [-511, -315, -135, -17], "600 K": [-594, -396, -204, -34], "900 K": [-635, -437, -240, -53]}}, "conductivity_over_relaxation_time_1e18_per_ohm_m_s": {"300 K": [0.026, 0.26, 2.5, 22], "600 K": [0.025, 0.25, 2.4, 20], "900 K": [0.023, 0.23, 2.2, 18]}, "conductivity_over_relaxation_time_by_axis_1e18_per_ohm_m_s": {"best conducting": {"300 K": [0.043, 0.43, 4.2, 38], "600 K": [0.041, 0.41, 4.0, 37], "900 K": [0.039, 0.39, 3.8, 35]}, "second": {"300 K": [0.024, 0.24, 2.3, 19], "600 K": [0.022, 0.22, 2.2, 18], "900 K": [0.02, 0.2, 2.0, 16]}, "third": {"300 K": [0.012, 0.12, 1.1, 7.1], "600 K": [0.011, 0.11, 1.0, 6.2], "900 K": [0.0088, 0.088, 0.84, 5.2]}}, "fermi_level_above_the_conduction_band_bottom_eV": {"300 K": [-0.09, -0.03, 0.06, 0.27], "600 K": [-0.24, -0.12, 0.02, 0.25], "900 K": [-0.41, -0.23, -0.04, 0.23]}, "conductivity_mass_in_electron_masses": {"300 K": [1.1, 1.1, 1.1, 1.3], "600 K": [1.1, 1.1, 1.2, 1.4], "900 K": [1.2, 1.2, 1.3, 1.5]}, "seebeck_mass_in_electron_masses": {"300 K": [1.2, 1.2, 1.2, 1.4], "600 K": [1.2, 1.2, 1.2, 1.2], "900 K": [1.2, 1.2, 1.2, 1.2]}, "highest_power_factor_over_relaxation_time_1e10_W_per_m_K2_s": {"300 K": 5.0, "600 K": 14, "900 K": 22}, "doping_at_that_power_factor_per_cm3": {"300 K": 1e+20, "600 K": 3e+20, "900 K": 4e+20}, "seebeck_coefficient_at_that_power_factor_microvolt_per_K": {"300 K": -130, "600 K": -136, "900 K": -159}, "gap_of_these_bands_eV": 3.75}, "structure": {"cell": {"a": 12.87, "b": 3.901, "c": 6.855, "beta": 107.11}, "sites": [["Sc", "4i", 0.1982, 0, 0.3022], ["Nb", "4i", 0.1015, 0, 0.7195], ["O", "4i", 0.0517, 0, 0.3658], ["O", "4i", 0.1358, 0, 0.9945], ["O", "4i", 0.25, 0, 0.6445], ["O", "4i", 0.3698, 0, 0.3013]], "relaxed_in": "r²SCAN", "starting_structure": "a calculated one from the Open Quantum Materials Database"}, "ground_state": {"method": "r²SCAN", "program": "dft", "energy_above_hull_meV_per_atom": 21, "magnetic_order": "none"}, "notes_on_the_results": {"notes": ["The bands have a gap of 3.75 eV, against a gap of 3.75 eV without spin–orbit coupling.", "Within 0.3 eV of their bottom, the conduction bands have minima at the zone-boundary point k = (0, 0, 0.5) (one valley). Here k is in the reciprocal axes of the conventional cell. Valleys with a barrier of under 15 meV between them count as one.", "The remaining notes are on the crystal's structure and ground state.", "The crystal lies 21 meV per atom above another structure of this formula, one from the Materials Project in space group P2/c."]}, "run_times": {"this_property": ["r²SCAN+SOC single point with band energies, 2 runs (12 atoms, 72 k-points): 21 s (bands at 72 k-points) and 27 s (bands at 170 k-points) on 16 vCPUs (Intel Xeon).", "BoltzTraP2, band interpolation and Boltzmann transport (12 atoms, 13 bands, 202 irreducible k-points): 5 s on 4 vCPUs (AMD EPYC).", "BoltzTraP2, band interpolation and search for valleys (12 atoms, 13 bands, 202 irreducible k-points): 2 s on 4 vCPUs (AMD EPYC).", "Together these used 13 vCPU-minutes."]}}